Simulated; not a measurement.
{"formula": "WNiRhPt", "space_group": "I-4m2", "property": "plasma frequency and Fermi velocity", "method": {"name": "r²SCAN", "program": "The DFT code and BoltzTraP2 26.3.1", "known_error": "In our tests on 28 metals, its plasma frequencies missed the measured ones by 13% in the median and were mostly too high, most of all in the magnets Fe and FeSn, at 1.7 and 2.6 times the measured."}, "notes": ["BoltzTraP2 interpolated the bands from 301 irreducible k-points. The sums over the Fermi surface are at 300 K, without spin–orbit coupling. The plasma frequency is Drude's, unscreened. All electrons are taken to have one mean free path λ, which isn't calculated. Correlations that make electrons heavier are left out."], "structure": {"cell": {"a": 3.809, "c": 7.551}, "sites": [["W", "2a", 0, 0, 0], ["Ni", "2b", 0, 0, 0.5], ["Rh", "2c", 0, 0.5, 0.25], ["Pt", "2d", 0, 0.5, 0.75]], "relaxed_in": "r²SCAN", "starting_structure": "a calculated one from the Alexandria database"}, "values": {"plasma_frequency_eV": 4.98, "rms_fermi_velocity_1e5_m_per_s": 4.89, "resistivity_times_mean_free_path_1e-16_ohm_m2": 10.2, "lowest_plasma_frequency_eV": 4.83, "highest_plasma_frequency_eV": 5.27, "resistivity_times_mean_free_path_along_best_axis_1e-16_ohm_m2": 8.53, "resistivity_times_mean_free_path_along_worst_axis_1e-16_ohm_m2": 11.3}, "ground_state": {"method": "r²SCAN", "program": "dft", "energy_above_hull_meV_per_atom": 0, "magnetic_order": "none"}, "notes_on_the_results": {"notes": ["The plasma frequency is 4.83 eV in the ab plane and 5.27 along c, with a root mean square of 4.98. On their own k-mesh, these sums have 0.54 states per eV and atom at the Fermi level.", "The resistivity times λ is 11.3 × 10⁻¹⁶ Ω m² in the ab plane and 8.53 along c, with a harmonic mean of 10.2."]}, "run_times": {"this_property": ["r²SCAN single point with band energies, 3 runs (4 atoms, 800 k-points): from 14 s (bands at 163 k-points) to 22 s (bands at 320 k-points) on 4 vCPUs (AMD EPYC), summing to 55 s.", "BoltzTraP2, band interpolation and Boltzmann transport, 2 runs (4 atoms, 4 bands): 7 s (163 irreducible k-points) and 7 s (301 irreducible k-points) on 4 vCPUs (AMD EPYC).", "Together these used 4.6 vCPU-minutes."]}}